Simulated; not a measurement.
{"formula": "GdTmH2Cl4", "space_group": "P-6m2", "property": "refractive index and optical absorption", "method": {"name": "r²SCAN+rVV10 by independent particles, moved to HSE06's gap, without excitons, local fields, phonons or spin–orbit coupling", "program": "our DFT code", "known_error": "We have no test on magnets or with 4f electrons held in the core, and in our tests on 54 other crystals with direct gaps over 1.2 eV, it missed the refractive index measured below the gap by 3% on average."}, "notes": ["Spin–orbit coupling, which is left out, may lower the onsets.", "The onsets rest on HSE06's gap, which is too narrow in such halides, and leave out excitons, which lower a real edge and so take back part of that error. In our tests on five, that gap lay from 1.5 eV under the measured edge of absorption to 0.3 above it.", "The remaining notes are on the crystal's structure and ground state.", "Tm is calculated as trivalent, with its 4f electrons held in the core, so their moment and levels are left out. Its PAW file is pslibrary's, regenerated with an added f projector that was set by agreement with VASP.", "Tm's empty 4f level may really lie below the conduction band, and narrow the gap.", "The gap in r²SCAN+rVV10 is usually too narrow, unless a real 4f level lies inside it.", "r²SCAN+rVV10 can choose the wrong magnetic order, or give one to a crystal that really has none."], "caution": "Some of these results are doubtful; see the notes after them.", "structure": {"cell": {"a": 3.712, "c": 12.933}, "sites": [["Gd", "1a", 0, 0, 0], ["Tm", "1b", 0, 0, 0.5], ["H", "1c", "1/3", "2/3", 0], ["H", "1f", "2/3", "1/3", 0.5], ["Cl", "2h", "1/3", "2/3", 0.3675], ["Cl", "2i", "2/3", "1/3", 0.1379]], "relaxed_in": "r²SCAN+rVV10", "starting_structure": "a calculated one from the Open Quantum Materials Database"}, "values": {"refractive_index_at_long_wavelengths": 1.91, "electronic_permittivity": 3.65, "refractive_index_at_589_nm": 1.94, "refractive_index_at_589_nm_by_polarisation": {"across c": 1.98, "along c": 1.87}, "birefringence_at_long_wavelengths": 0.103, "birefringence_at_589_nm": 0.113, "abbe_number": 40, "onset_of_direct_absorption_at_1_per_μm_eV": 5.61, "onset_above_band_gap_eV": 0.31, "onset_of_direct_absorption_at_10_per_μm_eV": 6.15, "direct_absorption_at_589_nm_per_μm": 0, "efficiency_of_an_ideal_solar_cell_0.5_μm_thick_by_direct_absorption_percent": 0.0}, "ground_state": {"method": "r²SCAN+rVV10", "program": "our DFT code", "energy_above_hull_meV_per_atom": 6, "magnetic_order_without_the_4f_moments_of_Tm": "antiferromagnetic"}, "notes_on_the_results": {"notes": ["Every transition is moved up by 1.48 eV, which makes the least direct gap 5.31 eV, as in HSE06. That is also its band gap.", "The transition across r²SCAN+rVV10's least direct gap is weak: its Kane energy 2|p|²/m is 0.01 eV, as a mean over polarisations (0.02 across c and 0.00 along c). The first transition at that point whose mean Kane energy is 1 eV or more lies 0.92 eV higher.", "Direct absorption that is under 1 per μm, but can still matter in a thick piece, begins at the least direct gap of 5.31 eV.", "Some polarisation reaches 1 per μm at 5.60 eV, and at 5.70 eV all of them do, a spread of 0.10 eV. By axis, it is first reached at 5.60 eV across c and 5.70 eV along c.", "Up to 12 eV, the mean ε₂, smoothed by 0.1 eV, has peaks of 3.1 at 6.7 eV and 6.6 at 10.0 eV.", "In a magnet one shift for all transitions is crude, and those within an ion's own shell, which colour many such crystals, are missing. Local fields would lower the index and the absorption most for light polarised perpendicular to its layers. In our tests on four layered semiconductors, that index less the one within the layers was 0.2 to 0.6 too high, so a large birefringence may be half the real one, and a small one many times too small or of the wrong sign. The 4f electrons of Tm are held in the core, so every transition from or to them is missing, and the real crystal can absorb light below these onsets. r²SCAN+rVV10 misplaces the f levels of Gd, so the transitions from or to them are unreliable.", "The order of its spins splits polarisations that the given structure makes alike, so the spread of the onsets is unsure, and the birefringence may owe something to that order."]}, "run_times": {"this_property": ["Our DFT code, HSE06 single point with band energies (16 atoms, 15 k-points, bands at 6 k-points, spin-polarised): 3.8 min on 16 vCPUs (Intel Xeon).", "Our DFT code, r²SCAN+rVV10 single point with independent-particle optics (16 atoms, 200 k-points, 154 bands, k·p interpolation between the k-points, spin-polarised): 2.6 min on 16 vCPUs (Intel Xeon).", "Our DFT code, r²SCAN+rVV10 single point with independent-particle optics (16 atoms, 200 k-points, 1 k-point for the optics, 67 empty bands, spin-polarised): 81 s on 16 vCPUs (Intel Xeon).", "Together these used 2.1 vCPU-hours."]}}